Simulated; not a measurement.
{"formula": "Tl2CeYS4", "space_group": "P2/m", "property": "refractive index and optical absorption", "method": {"name": "r²SCAN+rVV10 by independent particles, moved to HSE06's gap, without excitons, local fields, phonons or spin–orbit coupling", "program": "dft", "known_error": "We have no test on magnets, and in our tests on 54 other crystals with direct gaps over 1.2 eV, it missed the refractive index measured below the gap by 3% on average."}, "notes": ["Spin–orbit coupling, which is left out, splits a partly filled f shell, and may change the gap and this spectrum markedly.", "The onsets share the error of HSE06's gap. We have no test on such magnets, and in our tests on 44 magnetic insulators of 3d metals HSE06 missed the measured gap by 0.7 eV on average.", "Coordinates of k are in the reciprocal axes of the conventional cell.", "The remaining notes are on the crystal's structure and ground state.", "r²SCAN leaves the 4f electron of trivalent Ce at the Fermi level, which can make an insulator a metal. A partly filled 4f shell has several states in r²SCAN, and a calculation can end in one that is up to 0.1 eV per atom above the lowest.", "With spin–orbit coupling a gap in r²SCAN+rVV10 is usually too narrow, so it needn't be nearer the real one than the gap without.", "r²SCAN+rVV10 can choose the wrong magnetic order, or give one to a crystal that really has none."], "caution": "Some of these results are doubtful; see the notes after them.", "structure": {"cell": {"a": 7.099, "b": 4.091, "c": 7.785, "beta": 107.59}, "sites": [["Tl", "1a", 0, 0, 0], ["Tl", "1e", 0.5, 0.5, 0], ["Ce", "1f", 0, 0.5, 0.5], ["Y", "1g", 0.5, 0, 0.5], ["S", "2m", 0.2443, 0, 0.7049], ["S", "2n", 0.2748, 0.5, 0.2986]], "relaxed_in": "r²SCAN+rVV10", "starting_structure": "a calculated one from the Alexandria database"}, "values": {"refractive_index_at_long_wavelengths": 2.38, "electronic_permittivity": 5.67, "refractive_index_at_589_nm": 2.49, "refractive_index_at_589_nm_by_polarisation": {"along a": 2.48, "along b": 2.48, "perpendicular to the ab plane": 2.51}, "birefringence_at_long_wavelengths": 0.034, "birefringence_at_589_nm": 0.037, "abbe_number": null, "onset_of_direct_absorption_at_1_per_μm_eV": 2.57, "onset_above_band_gap_eV": 0.34, "onset_of_direct_absorption_at_10_per_μm_eV": 4.83, "direct_absorption_at_589_nm_per_μm": 0, "efficiency_of_an_ideal_solar_cell_0.5_μm_thick_by_direct_absorption_percent": 7.8}, "ground_state": {"method": "r²SCAN+rVV10", "program": "dft", "energy_above_hull_meV_per_atom": 6, "magnetic_order": "ferromagnetic", "kind_of_order_is_decided_in_this_method": false}, "notes_on_the_results": {"notes": ["Every transition is moved up by 1.67 eV, which makes the least direct gap 2.49 eV, as in HSE06. The band gap in HSE06 is 2.24 eV, and without phonons nothing is absorbed between the two.", "The transition across r²SCAN+rVV10's least direct gap, at the zone-boundary point k = (0, 0.5, 0.5), is forbidden or nearly so: its Kane energy 2|p|²/m is under 0.01 eV. The first transition at that point whose mean Kane energy is 1 eV or more lies 2.83 eV higher.", "The polarisations' onsets lie close together: their spread, from where one reaches 1 per μm to where all do, is 0.04 eV.", "Up to 9 eV, the mean ε₂, smoothed by 0.1 eV, has peaks of 0.38 at 2.7 eV and 14 at 6.2 eV.", "The mean index rises by 0.1320 from 656 to 486 nm, for an Abbe number of 11.3, which doesn't count, since the crystal absorbs at or near those wavelengths.", "Sunlight (AM1.5G) offers 10.0 mA/cm² above the band gap of 2.24 eV, of which a film 500 nm thick on a mirror, with no reflection at its front, absorbs 4.4 by direct transitions. With only the radiative loss of a perfect absorber with that gap, a film's efficiency would be 7.8%. That is as uncertain as the absorption near the edge.", "The shift exceeds the gap that it corrects, so the strength of the absorption near the edge is uncertain. Where that absorption is strong, the index is uncertain too, even at long wavelengths. In a magnet one shift for all transitions is crude, and those within an ion's own shell, which colour many such crystals, are missing. With Tl, spin–orbit coupling could lower the edge by anything from almost nothing to about 1.2 eV, and no value from this spectrum is corrected for that. If p, d or f levels of Tl form a band edge, spin–orbit coupling mixes them, which can brighten a weak or forbidden transition, though not one that parity forbids. r²SCAN+rVV10 misplaces the f levels of Ce, so the transitions from or to them are unreliable.", "The remaining notes are on the crystal's structure and ground state.", "The magnetic order is undecided, since the states that were compared may fill their orbitals differently.", "Beside the open 4f shell of trivalent Ce, the gap in r²SCAN+rVV10 usually opens at the 4f levels, and one of this size was typically a third of HSE06's in our tests."]}, "run_times": {"this_property": ["HSE06 single point with band energies (8 atoms, 45 k-points, bands at 10 k-points, spin-polarised): 5.0 min on 16 vCPUs (Intel Xeon).", "r²SCAN+rVV10 single point with independent-particle optics, 2 runs (8 atoms, 168 k-points, spin-polarised): 51 s (1 k-point for the optics, 30 empty bands) and 3.6 min (57 empty bands, k·p interpolation between the k-points) on 16 vCPUs (Intel Xeon).", "Together these used 2.5 vCPU-hours."]}}